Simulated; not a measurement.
{"formula": "Sr8NiCu2", "space_group": "C2/m", "property": "plasma frequency and Fermi velocity", "method": {"name": "r²SCAN+rVV10", "program": "The DFT code and BoltzTraP2 26.3.1", "known_error": "In our tests on 28 metals, its plasma frequencies missed the measured ones by 13% in the median and were mostly too high, most of all in the magnets Fe and FeSn, at 1.7 and 2.6 times the measured."}, "notes": ["BoltzTraP2 interpolated the bands from 2613 irreducible k-points. The sums over the Fermi surface are at 300 K, without spin–orbit coupling. The plasma frequency is Drude's, unscreened. All electrons are taken to have one mean free path λ, which isn't calculated. Correlations that make electrons heavier are left out.", "These are the figures of the magnetic order that is given, and can change much with that order.", "The remaining notes are on the crystal's structure and ground state.", "r²SCAN+rVV10 can give a metal moments that are too large, or that the real one lacks, and can choose the wrong order."], "caution": "The crystal's structure or ground state is in some doubt; see the notes after the results.", "structure": {"cell": {"a": 14.27, "b": 8.05, "c": 7.999, "beta": 90.59}, "sites": [["Sr", "4i", 0.1978, 0, 0.1187], ["Sr", "4i", 0.2871, 0, 0.608], ["Sr", "8j", 0.0398, 0.247, 0.7507], ["Ni", "2a", 0, 0, 0], ["Cu", "4i", 0.0814, 0, 0.4579]], "relaxed_in": "r²SCAN+rVV10", "starting_structure": "a calculated one from the Alexandria database"}, "values": {"plasma_frequency_eV": 1.78, "rms_fermi_velocity_1e5_m_per_s": 2.92, "resistivity_times_mean_free_path_1e-16_ohm_m2": 48.9, "lowest_plasma_frequency_eV": 1.6, "highest_plasma_frequency_eV": 1.89, "resistivity_times_mean_free_path_along_best_axis_1e-16_ohm_m2": 43.3, "resistivity_times_mean_free_path_along_worst_axis_1e-16_ohm_m2": 60.1, "spin_polarisation_of_current_percent": -37}, "ground_state": {"method": "r²SCAN+rVV10", "program": "dft", "energy_above_hull_meV_per_atom": 92, "magnetic_order": "ferromagnetic", "kind_of_order_is_decided_in_this_method": false}, "notes_on_the_results": {"notes": ["The plasma frequency is 1.89 eV at 13° from [10−1], 1.83 along b and 1.60 at 18° from [101], with a root mean square of 1.78.", "The resistivity times λ is 43.3 × 10⁻¹⁶ Ω m² at 12° from [10−1], 46.2 along b and 60.1 at 19° from [101], with a harmonic mean of 48.9.", "The mean plasma frequency is 1.00 eV for the majority spin and 1.47 eV for the minority spin, which add in squares. In these sums the two spins have 0.24 and 0.35 states per eV and atom, with root-mean-square velocities of 2.57 and 3.14 × 10⁵ m/s. With one relaxation time, the current's spin polarisation is 37%, in favour of the minority spin.", "The remaining notes are on the crystal's structure and ground state.", "The magnetic order is undecided, since no order with opposed spins was tried."]}, "run_times": {"this_property": ["r²SCAN+rVV10 single point with band energies, 13 runs (11 atoms, 200 k-points, spin-polarised): from 91 s (bands at 129 k-points) to 2.8 min (bands at 320 k-points) on 16 vCPUs, summing to 29 min.", "BoltzTraP2, band interpolation and Boltzmann transport, 5 runs (11 atoms): from 3 s (14 bands, 53 irreducible k-points) to 44 s (15 bands, 2,613 irreducible k-points) on 4 vCPUs (AMD EPYC), summing to 61 s.", "Together these used 7.9 vCPU-hours."]}}